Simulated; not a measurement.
{"material": "amorphous Ca₀.₆Sc₀.₄O₁.₂ on GaN", "family": "amorphous insulators on GaN and silicon carbide", "design": {"channel": "GaN", "host": "Ca", "guest": "Sc", "share": 0.4, "nitrogen": 0}, "what": "one periodic stack of amorphous Ca₀.₆Sc₀.₄O₁.₂ and GaN(0001), with two interfaces", "formula": "Ca30Ga120Sc20H18N120O69", "method": "Quenched from the melt with the learned potential PET-MAD, and partly relaxed in r²SCAN with the channel's inner planes held. The barriers use this stack's line-up, HSE06 edges for the channel, and dielectric-dependent PBE0 edges for the vibrating glass. The channel is two mirrored halves, whose backs are capped with hydrogen and face each other across a gap.", "check_against_measurements": {"summary": "Barriers for holes were compared with 18 photoemission values from three groups, mostly of simple oxides on GaN. A change of insulator within one group's values was 0.63 eV off, against 1.03 eV for predicting no change, but among the metal oxides alone it was hardly better than predicting no change. Barriers for electrons failed the same check (1.6 eV off, no better than no change), and oxynitrides, the interface's own dipole and the other properties are unchecked.", "properties": {"barrier for holes": {"bar": "missed, with an error in a change of 0.63 eV, where 0.5 was allowed and predicting no change gives 1.03", "least_change_taken_as_resolved": "0.65 eV"}}, "failed": {"barrier for electrons": "an error in a change of 1.63 eV, against a bar of 0.50 and 1.60 for predicting no change"}}, "known_limit": "Against 12 measured cases on GaN and SiC, ten of this method's conduction edges were within about 0.8 eV, as often high as low. MgO's was about 3 eV too low, and that of an oxide of Al and Ti 1.5 eV too high. So a change in the barrier for electrons between insulators was no better than predicting none.", "caveats": ["By our own rule, a cell is partly crystallised if its cations' strongest Bragg peak is over half a perfect crystal's. Glassy ones have 0.15 to 0.4 of it, and some lie between.", "The hybrid's gaps of these glasses can miss those of real films by about 2 eV either way. Silica's is 9.9 eV against a measured 8.9 (Afanas'ev and Stesmans, 2000), and MgO's barriers on GaN are 2.3 eV for holes and 0.1 for electrons, against a measured 1.2 and 2.8 (Supardan and colleagues, 2019)."], "quench_ps": 13.8, "partly_crystallised": false, "strongest_bragg_peak_of_the_cations": 0.319, "barriers_ev": {"electrons": 0.631, "holes": 1.734}, "r2scan_gap_at_one_k_point_ev": 1.779, "largest_force_left_ev_angstrom": 0.085, "structure_from_learned_potential": {"lattice_angstrom": [[9.567, 5.524, 0.0], [-9.567, 5.524, 0.0], [0.0, 0.0, 52.536]], "sites_fractional": [["Ga", 0.0028, 0.501, 0.5343], ["Ga", 0.1688, 0.8322, 0.5351], ["Ga", 0.003, 0.999, 0.5344], ["Ga", 0.1695, 0.3341, 0.5344], ["Ga", 0.3358, 0.6671, 0.5349], ["Ga", 0.3351, 0.1639, 0.5342], ["Ga", 0.5044, 0.5028, 0.5344], ["Ga", 0.6684, 0.8328, 0.5344], ["Ga", 0.5018, 0.9997, 0.5347], ["Ga", 0.6696, 0.3328, 0.5345], ["Ga", 0.8357, 0.6669, 0.5344], ["Ga", 0.8333, 0.1676, 0.5345], ["N", 0.1695, 0.6666, 0.5221], ["N", 0.3349, 0.9973, 0.522], ["N", 0.1695, 0.1669, 0.522], ["N", 0.3369, 0.5016, 0.5222], ["N", 0.502, 0.8336, 0.5222], ["N", 0.5023, 0.3337, 0.5226], ["N", 0.6705, 0.6682, 0.5217], ["N", 0.8352, 0.0008, 0.5224], ["N", 0.6664, 0.1657, 0.5219], ["N", 0.8352, 0.4999, 0.5221], ["N", 0.0028, 0.8318, 0.5221], ["N", 0.0012, 0.3334, 0.5222], ["Ga", 0.1672, 0.6669, 0.485], ["Ga", 0.3334, 0.9993, 0.4849], ["Ga", 0.167, 0.1667, 0.4849], ["Ga", 0.3338, 0.5004, 0.485], ["Ga", 0.5002, 0.8333, 0.485], ["Ga", 0.5003, 0.3334, 0.4851], ["Ga", 0.6673, 0.667, 0.4848], ["Ga", 0.8336, 0.0001, 0.4851], ["Ga", 0.6665, 0.1664, 0.4848], ["Ga", 0.8336, 0.5, 0.4849], ["Ga", 0.0005, 0.8331, 0.485], ["Ga", 0.0001, 0.3333, 0.485], ["N", 0.0, 0.5, 0.4724], ["N", 0.1667, 0.8333, 0.4724], ["N", 0.0, 0.0, 0.4724], ["N", 0.1667, 0.3333, 0.4724], ["N", 0.3333, 0.6667, 0.4724], ["N", 0.3333, 0.1667, 0.4724], ["N", 0.5, 0.5, 0.4724], ["N", 0.6667, 0.8333, 0.4724], ["N", 0.5, 0.0, 0.4724], ["N", 0.6667, 0.3333, 0.4724], ["N", 0.8333, 0.6667, 0.4724], ["N", 0.8333, 0.1667, 0.4724], ["Ga", 0.0, 0.5, 0.4352], ["Ga", 0.1667, 0.8333, 0.4352], ["Ga", 0.0, 0.0, 0.4352], ["Ga", 0.1667, 0.3333, 0.4352], ["Ga", 0.3333, 0.6667, 0.4352], ["Ga", 0.3333, 0.1667, 0.4352], ["Ga", 0.5, 0.5, 0.4352], ["Ga", 0.6667, 0.8333, 0.4352], ["Ga", 0.5, 0.0, 0.4352], ["Ga", 0.6667, 0.3333, 0.4352], ["Ga", 0.8333, 0.6667, 0.4352], ["Ga", 0.8333, 0.1667, 0.4352], ["N", 0.1667, 0.6667, 0.423], ["N", 0.3333, 1.0, 0.423], ["N", 0.1667, 0.1667, 0.423], ["N", 0.3333, 0.5, 0.423], ["N", 0.5, 0.8333, 0.423], ["N", 0.5, 0.3333, 0.423], ["N", 0.6667, 0.6667, 0.423], ["N", 0.8333, 1.0, 0.423], ["N", 0.6667, 0.1667, 0.423], ["N", 0.8333, 0.5, 0.423], ["N", 0.0, 0.8333, 0.423], ["N", 1.0, 0.3333, 0.423], ["Ga", 0.1667, 0.6667, 0.3858], ["Ga", 0.3333, 1.0, 0.3858], ["Ga", 0.1667, 0.1667, 0.3858], ["Ga", 0.3333, 0.5, 0.3858], ["Ga", 0.5, 0.8333, 0.3858], ["Ga", 0.5, 0.3333, 0.3858], ["Ga", 0.6667, 0.6667, 0.3858], ["Ga", 0.8333, 1.0, 0.3858], ["Ga", 0.6667, 0.1667, 0.3858], ["Ga", 0.8333, 0.5, 0.3858], ["Ga", 0.0, 0.8333, 0.3858], ["Ga", 1.0, 0.3333, 0.3858], ["N", 0.0, 0.5, 0.3736], ["N", 0.1667, 0.8333, 0.3736], ["N", 0.0, 0.0, 0.3736], ["N", 0.1667, 0.3333, 0.3736], ["N", 0.3333, 0.6667, 0.3736], ["N", 0.3333, 0.1667, 0.3736], ["N", 0.5, 0.5, 0.3736], ["N", 0.6667, 0.8333, 0.3736], ["N", 0.5, 0.0, 0.3736], ["N", 0.6667, 0.3333, 0.3736], ["N", 0.8333, 0.6667, 0.3736], ["N", 0.8333, 0.1667, 0.3736], ["Ga", 0.0, 0.5, 0.3363], ["Ga", 0.1667, 0.8333, 0.3363], ["Ga", 0.0, 0.0, 0.3363], ["Ga", 0.1667, 0.3333, 0.3363], ["Ga", 0.3333, 0.6667, 0.3363], ["Ga", 0.3333, 0.1667, 0.3363], ["Ga", 0.5, 0.5, 0.3363], ["Ga", 0.6667, 0.8333, 0.3363], ["Ga", 0.5, 0.0, 0.3363], ["Ga", 0.6667, 0.3333, 0.3363], ["Ga", 0.8333, 0.6667, 0.3363], ["Ga", 0.8333, 0.1667, 0.3363], ["N", 0.1667, 0.6667, 0.3241], ["N", 0.3333, 1.0, 0.3241], ["N", 0.1667, 0.1667, 0.3241], ["N", 0.3333, 0.5, 0.3241], ["N", 0.5, 0.8333, 0.3241], ["N", 0.5, 0.3333, 0.3241], ["N", 0.6667, 0.6667, 0.3241], ["N", 0.8333, 1.0, 0.3241], ["N", 0.6667, 0.1667, 0.3241], ["N", 0.8333, 0.5, 0.3241], ["N", 0.0, 0.8333, 0.3241], ["N", 1.0, 0.3333, 0.3241], ["H", 0.3333, 1.0, 0.3047], ["H", 0.1667, 0.1667, 0.3047], ["H", 0.3333, 0.5, 0.3047], ["H", 0.5, 0.8333, 0.3047], ["H", 0.6667, 0.6667, 0.3047], ["H", 0.6667, 0.1667, 0.3047], ["H", 0.8333, 0.5, 0.3047], ["H", 0.0, 0.8333, 0.3047], ["H", 1.0, 0.3333, 0.3047], ["Ga", 0.0003, 0.4995, 0.999], ["Ga", 0.1651, 0.8307, 0.0017], ["Ga", 0.0016, 0.9978, 0.9986], ["Ga", 0.1663, 0.3328, 0.9988], ["Ga", 0.3353, 0.6656, 0.0014], ["Ga", 0.334, 0.168, 0.9996], ["Ga", 0.4982, 0.5003, 0.998], ["Ga", 0.6675, 0.8337, 0.0012], ["Ga", 0.4962, 0.9978, 0.9996], ["Ga", 0.6655, 0.3338, 0.9967], ["Ga", 0.8314, 0.6637, 0.0006], ["Ga", 0.8354, 0.1684, 0.0011], ["N", 0.167, 0.665, 0.0126], ["N", 0.3326, 0.0, 0.0122], ["N", 0.1661, 0.1663, 0.0116], ["N", 0.3332, 0.4973, 0.0121], ["N", 0.5014, 0.8348, 0.0127], ["N", 0.5008, 0.3356, 0.0109], ["N", 0.6637, 0.6648, 0.012], ["N", 0.8364, 0.0001, 0.0121], ["N", 0.6641, 0.1659, 0.0112], ["N", 0.8312, 0.4968, 0.0118], ["N", 0.9984, 0.8316, 0.0124], ["N", 0.0016, 0.3343, 0.0122], ["Ga", 0.1663, 0.6658, 0.0495], ["Ga", 0.3337, 0.0005, 0.0494], ["Ga", 0.1666, 0.1668, 0.0488], ["Ga", 0.3336, 0.4989, 0.0492], ["Ga", 0.5003, 0.834, 0.0497], ["Ga", 0.5009, 0.3342, 0.0485], ["Ga", 0.6657, 0.6657, 0.0493], ["Ga", 0.8345, 0.0002, 0.0493], ["Ga", 0.6661, 0.1672, 0.0487], ["Ga", 0.8328, 0.4988, 0.0488], ["Ga", 0.9995, 0.8334, 0.0494], ["Ga", 0.001, 0.3341, 0.0492], ["N", 0.0, 0.5, 0.0616], ["N", 0.1667, 0.8333, 0.0616], ["N", 0.0, 0.0, 0.0616], ["N", 0.1667, 0.3333, 0.0616], ["N", 0.3333, 0.6667, 0.0616], ["N", 0.3333, 0.1667, 0.0616], ["N", 0.5, 0.5, 0.0616], ["N", 0.6667, 0.8333, 0.0616], ["N", 0.5, 0.0, 0.0616], ["N", 0.6667, 0.3333, 0.0616], ["N", 0.8333, 0.6667, 0.0616], ["N", 0.8333, 0.1667, 0.0616], ["Ga", 0.0, 0.5, 0.0989], ["Ga", 0.1667, 0.8333, 0.0989], ["Ga", 0.0, 0.0, 0.0989], ["Ga", 0.1667, 0.3333, 0.0989], ["Ga", 0.3333, 0.6667, 0.0989], ["Ga", 0.3333, 0.1667, 0.0989], ["Ga", 0.5, 0.5, 0.0989], ["Ga", 0.6667, 0.8333, 0.0989], ["Ga", 0.5, 0.0, 0.0989], ["Ga", 0.6667, 0.3333, 0.0989], ["Ga", 0.8333, 0.6667, 0.0989], ["Ga", 0.8333, 0.1667, 0.0989], ["N", 0.1667, 0.6667, 0.1111], ["N", 0.3333, 1.0, 0.1111], ["N", 0.1667, 0.1667, 0.1111], ["N", 0.3333, 0.5, 0.1111], ["N", 0.5, 0.8333, 0.1111], ["N", 0.5, 0.3333, 0.1111], ["N", 0.6667, 0.6667, 0.1111], ["N", 0.8333, 1.0, 0.1111], ["N", 0.6667, 0.1667, 0.1111], ["N", 0.8333, 0.5, 0.1111], ["N", 0.0, 0.8333, 0.1111], ["N", 1.0, 0.3333, 0.1111], ["Ga", 0.1667, 0.6667, 0.1483], ["Ga", 0.3333, 1.0, 0.1483], ["Ga", 0.1667, 0.1667, 0.1483], ["Ga", 0.3333, 0.5, 0.1483], ["Ga", 0.5, 0.8333, 0.1483], ["Ga", 0.5, 0.3333, 0.1483], ["Ga", 0.6667, 0.6667, 0.1483], ["Ga", 0.8333, 1.0, 0.1483], ["Ga", 0.6667, 0.1667, 0.1483], ["Ga", 0.8333, 0.5, 0.1483], ["Ga", 0.0, 0.8333, 0.1483], ["Ga", 1.0, 0.3333, 0.1483], ["N", 0.0, 0.5, 0.1605], ["N", 0.1667, 0.8333, 0.1605], ["N", 0.0, 0.0, 0.1605], ["N", 0.1667, 0.3333, 0.1605], ["N", 0.3333, 0.6667, 0.1605], ["N", 0.3333, 0.1667, 0.1605], ["N", 0.5, 0.5, 0.1605], ["N", 0.6667, 0.8333, 0.1605], ["N", 0.5, 0.0, 0.1605], ["N", 0.6667, 0.3333, 0.1605], ["N", 0.8333, 0.6667, 0.1605], ["N", 0.8333, 0.1667, 0.1605], ["Ga", 0.0, 0.5, 0.1977], ["Ga", 0.1667, 0.8333, 0.1977], ["Ga", 0.0, 0.0, 0.1977], ["Ga", 0.1667, 0.3333, 0.1977], ["Ga", 0.3333, 0.6667, 0.1977], ["Ga", 0.3333, 0.1667, 0.1977], ["Ga", 0.5, 0.5, 0.1977], ["Ga", 0.6667, 0.8333, 0.1977], ["Ga", 0.5, 0.0, 0.1977], ["Ga", 0.6667, 0.3333, 0.1977], ["Ga", 0.8333, 0.6667, 0.1977], ["Ga", 0.8333, 0.1667, 0.1977], ["N", 0.1667, 0.6667, 0.2099], ["N", 0.3333, 1.0, 0.2099], ["N", 0.1667, 0.1667, 0.2099], ["N", 0.3333, 0.5, 0.2099], ["N", 0.5, 0.8333, 0.2099], ["N", 0.5, 0.3333, 0.2099], ["N", 0.6667, 0.6667, 0.2099], ["N", 0.8333, 1.0, 0.2099], ["N", 0.6667, 0.1667, 0.2099], ["N", 0.8333, 0.5, 0.2099], ["N", 0.0, 0.8333, 0.2099], ["N", 1.0, 0.3333, 0.2099], ["H", 0.3333, 1.0, 0.2293], ["H", 0.1667, 0.1667, 0.2293], ["H", 0.3333, 0.5, 0.2293], ["H", 0.5, 0.8333, 0.2293], ["H", 0.6667, 0.6667, 0.2293], ["H", 0.6667, 0.1667, 0.2293], ["H", 0.8333, 0.5, 0.2293], ["H", 0.0, 0.8333, 0.2293], ["H", 1.0, 0.3333, 0.2293], ["O", 0.1775, 0.8291, 0.5707], ["Sc", 0.5021, 0.8342, 0.5927], ["O", 0.4081, 0.8256, 0.8151], ["O", 0.8348, 0.1638, 0.9657], ["O", 0.72, 0.0573, 0.8068], ["O", 0.1503, 0.592, 0.8659], ["Sc", 0.2194, 0.2816, 0.8938], ["O", 0.6827, 0.3322, 0.5699], ["O", 0.171, 0.0029, 0.6194], ["O", 0.4931, 0.1498, 0.6131], ["O", 0.7437, 0.9188, 0.7579], ["O", 0.8992, 0.8727, 0.857], ["O", 0.9687, 0.9922, 0.8025], ["Ca", 0.0045, 0.1604, 0.9401], ["Sc", 0.843, 0.0079, 0.8301], ["Ca", 0.3197, 0.7883, 0.8856], ["O", 0.6701, 0.8256, 0.8331], ["O", 0.5049, 0.9994, 0.5707], ["Ca", 0.1878, 0.3481, 0.6443], ["O", 0.0013, 0.6343, 0.6158], ["O", 0.1714, 0.3414, 0.9635], ["Sc", 0.3079, 0.5022, 0.9435], ["O", 0.8721, 0.1805, 0.7254], ["O", 0.6764, 0.8419, 0.9652], ["Ca", 0.8392, 0.004, 0.5898], ["Ca", 0.5164, 0.3178, 0.858], ["Ca", 0.5065, 0.3355, 0.592], ["Sc", 0.0797, 0.5003, 0.8982], ["Sc", 0.1744, 0.6655, 0.593], ["O", 0.8503, 0.008, 0.6685], ["O", 0.5327, 0.6938, 0.6136], ["Ca", 0.8441, 0.6496, 0.884], ["Ca", 0.9687, 0.7653, 0.7129], ["O", 0.9836, 0.7265, 0.8201], ["Ca", 0.6737, 0.8451, 0.6423], ["O", 0.6665, 0.0039, 0.6155], ["O", 0.952, 0.9584, 0.7186], ["Sc", 0.7943, 0.9803, 0.7227], ["O", 0.8458, 0.851, 0.6201], ["Ca", 0.0044, 0.8254, 0.5955], ["O", 0.2695, 0.9127, 0.9185], ["Ca", 0.9823, 0.6621, 0.9434], ["O", 0.821, 0.1241, 0.856], ["Ca", 0.8184, 0.1878, 0.6477], ["O", 0.2453, 0.6361, 0.9204], ["O", 0.3389, 0.6758, 0.5704], ["Sc", 0.5541, 0.9699, 0.8366], ["Ca", 0.5855, 0.8087, 0.7941], ["O", 0.4851, 0.9699, 0.9635], ["Ca", 0.3488, 0.1596, 0.6434], ["O", 0.7445, 0.059, 0.9167], ["Ca", 0.8827, 0.375, 0.6993], ["Sc", 0.6644, 0.1662, 0.5937], ["O", 0.1762, 0.1106, 0.9143], ["Ca", 0.088, 0.5809, 0.651], ["O", 0.1753, 0.511, 0.6181], ["O", 0.8174, 0.3322, 0.6151], ["O", 0.5865, 0.1698, 0.844], ["O", 0.9966, 0.5038, 0.9645], ["Ca", 0.1061, 0.9662, 0.8371], ["Sc", 0.8392, 0.4997, 0.591], ["O", 0.4977, 0.5159, 0.9616], ["O", 0.3418, 0.3265, 0.6197], ["Sc", 0.6729, 0.666, 0.5919], ["Ca", 0.8343, 0.3382, 0.9421], ["O", 0.9439, 0.5972, 0.6826], ["Ca", 0.1758, 0.1672, 0.5903], ["O", 0.8211, 0.667, 0.9656], ["O", 0.6595, 0.3297, 0.9618], ["O", 0.1744, 0.3395, 0.5691], ["O", 0.0078, 0.5136, 0.5697], ["Sc", 0.3127, 0.8044, 0.9471], ["Ca", 0.8297, 0.175, 0.771], ["O", 0.0387, 0.3637, 0.6726], ["O", 0.3698, 0.423, 0.9141], ["Sc", 0.6806, 0.6858, 0.9472], ["O", 0.2704, 0.194, 0.8643], ["Ca", 0.0362, 0.1733, 0.6945], ["O", 0.5207, 0.5166, 0.5695], ["O", 0.0687, 0.3193, 0.9065], ["O", 0.7219, 0.2835, 0.6714], ["O", 0.0065, 0.1665, 0.6209], ["Sc", 0.8822, 0.8564, 0.7726], ["Ca", 0.3463, 0.5045, 0.5941], ["Sc", 0.6695, 0.0024, 0.9504], ["O", 0.1657, 0.1503, 0.6655], ["O", 0.7431, 0.727, 0.9116], ["Ca", 0.7983, 0.2758, 0.8275], ["O", 0.9104, 0.5135, 0.9087], ["Ca", 0.7694, 0.4671, 0.6489], ["O", 0.0043, 0.991, 0.5689], ["Sc", 0.0065, 0.0168, 0.6419], ["Sc", 0.2964, 0.0567, 0.8893], ["O", 0.8215, 0.1702, 0.5696], ["Sc", 0.7879, 0.7133, 0.8303], ["Ca", 0.8804, 0.5809, 0.7859], ["O", 0.8669, 0.3716, 0.7887], ["O", 0.2424, 0.9103, 0.8612], ["O", 0.9431, 0.7357, 0.7537], ["Ca", 0.4849, 0.3191, 0.9372], ["O", 0.5375, 0.9139, 0.8736], ["O", 0.3399, 0.1487, 0.569], ["Ca", 0.0037, 0.3365, 0.5924], ["O", 0.7038, 0.54, 0.851], ["O", 0.6605, 0.8241, 0.5697], ["Ca", 0.1861, 0.7257, 0.8319], ["O", 0.0225, 0.9982, 0.9635], ["Sc", 0.3373, 0.9933, 0.5926], ["Ca", 0.6575, 0.1389, 0.8853], ["O", 0.4942, 0.2071, 0.8968], ["O", 0.3478, 0.6685, 0.9665], ["O", 0.1685, 0.8297, 0.9658], ["O", 0.3354, 0.8287, 0.6112], ["O", 0.336, 0.1601, 0.9646], ["O", 0.6922, 0.5198, 0.6127], ["Ca", 0.7347, 0.8973, 0.8842], ["O", 0.831, 0.6599, 0.5699], ["Sc", 0.1885, 0.0084, 0.9463], ["O", 0.7373, 0.6962, 0.7921]]}, "structure_after_r2scan": {"lattice_angstrom": [[9.567, 5.524, 0.0], [-9.567, 5.524, 0.0], [0.0, 0.0, 52.536]], "sites_fractional": [["Ga", 0.0005, 0.5019, 0.534], ["Ga", 0.1665, 0.833, 0.5349], ["Ga", 0.0001, 0.9992, 0.5343], ["Ga", 0.1671, 0.3349, 0.5343], ["Ga", 0.3335, 0.6679, 0.5346], ["Ga", 0.3328, 0.1646, 0.5341], ["Ga", 0.502, 0.5034, 0.5343], ["Ga", 0.6658, 0.8333, 0.5343], ["Ga", 0.4997, 0.0005, 0.5345], ["Ga", 0.6673, 0.3333, 0.5343], ["Ga", 0.8332, 0.6677, 0.5343], ["Ga", 0.8308, 0.1681, 0.5345], ["N", 0.1675, 0.6676, 0.5221], ["N", 0.333, 0.9982, 0.522], ["N", 0.1671, 0.1673, 0.5221], ["N", 0.3347, 0.5023, 0.5222], ["N", 0.4998, 0.8344, 0.5223], ["N", 0.5003, 0.3344, 0.5226], ["N", 0.6682, 0.6688, 0.5218], ["N", 0.8328, 0.0013, 0.5225], ["N", 0.6644, 0.1664, 0.5219], ["N", 0.833, 0.5007, 0.5221], ["N", 0.0007, 0.8326, 0.5222], ["N", 0.9989, 0.3341, 0.5223], ["Ga", 0.167, 0.6671, 0.4849], ["Ga", 0.3333, 0.9995, 0.4849], ["Ga", 0.1667, 0.1668, 0.4849], ["Ga", 0.3336, 0.5005, 0.485], ["Ga", 0.5, 0.8335, 0.485], ["Ga", 0.5001, 0.3336, 0.4851], ["Ga", 0.6671, 0.6671, 0.4847], ["Ga", 0.8333, 0.0002, 0.4851], ["Ga", 0.6663, 0.1665, 0.4848], ["Ga", 0.8333, 0.5002, 0.4849], ["Ga", 0.0003, 0.8332, 0.4849], ["Ga", 0.9998, 0.3334, 0.4849], ["N", 0.0, 0.5, 0.4724], ["N", 0.1667, 0.8333, 0.4724], ["N", 0.0, 0.0, 0.4724], ["N", 0.1667, 0.3333, 0.4724], ["N", 0.3333, 0.6667, 0.4724], ["N", 0.3333, 0.1667, 0.4724], ["N", 0.5, 0.5, 0.4724], ["N", 0.6667, 0.8333, 0.4724], ["N", 0.5, 0.0, 0.4724], ["N", 0.6667, 0.3333, 0.4724], ["N", 0.8333, 0.6667, 0.4724], ["N", 0.8333, 0.1667, 0.4724], ["Ga", 0.0, 0.5, 0.4352], ["Ga", 0.1667, 0.8333, 0.4352], ["Ga", 0.0, 0.0, 0.4352], ["Ga", 0.1667, 0.3333, 0.4352], ["Ga", 0.3333, 0.6667, 0.4352], ["Ga", 0.3333, 0.1667, 0.4352], ["Ga", 0.5, 0.5, 0.4352], ["Ga", 0.6667, 0.8333, 0.4352], ["Ga", 0.5, 0.0, 0.4352], ["Ga", 0.6667, 0.3333, 0.4352], ["Ga", 0.8333, 0.6667, 0.4352], ["Ga", 0.8333, 0.1667, 0.4352], ["N", 0.1667, 0.6667, 0.423], ["N", 0.3333, 1.0, 0.423], ["N", 0.1667, 0.1667, 0.423], ["N", 0.3333, 0.5, 0.423], ["N", 0.5, 0.8333, 0.423], ["N", 0.5, 0.3333, 0.423], ["N", 0.6667, 0.6667, 0.423], ["N", 0.8333, 1.0, 0.423], ["N", 0.6667, 0.1667, 0.423], ["N", 0.8333, 0.5, 0.423], ["N", 0.0, 0.8333, 0.423], ["N", 1.0, 0.3333, 0.423], ["Ga", 0.1667, 0.6667, 0.3858], ["Ga", 0.3333, 1.0, 0.3858], ["Ga", 0.1667, 0.1667, 0.3858], ["Ga", 0.3333, 0.5, 0.3858], ["Ga", 0.5, 0.8333, 0.3858], ["Ga", 0.5, 0.3333, 0.3858], ["Ga", 0.6667, 0.6667, 0.3858], ["Ga", 0.8333, 1.0, 0.3858], ["Ga", 0.6667, 0.1667, 0.3858], ["Ga", 0.8333, 0.5, 0.3858], ["Ga", 0.0, 0.8333, 0.3858], ["Ga", 1.0, 0.3333, 0.3858], ["N", 0.0, 0.5, 0.3736], ["N", 0.1667, 0.8333, 0.3736], ["N", 0.0, 0.0, 0.3736], ["N", 0.1667, 0.3333, 0.3736], ["N", 0.3333, 0.6667, 0.3736], ["N", 0.3333, 0.1667, 0.3736], ["N", 0.5, 0.5, 0.3736], ["N", 0.6667, 0.8333, 0.3736], ["N", 0.5, 0.0, 0.3736], ["N", 0.6667, 0.3333, 0.3736], ["N", 0.8333, 0.6667, 0.3736], ["N", 0.8333, 0.1667, 0.3736], ["Ga", 0.0, 0.5, 0.3363], ["Ga", 0.1667, 0.8333, 0.3363], ["Ga", 0.0, 0.0, 0.3363], ["Ga", 0.1667, 0.3333, 0.3363], ["Ga", 0.3333, 0.6667, 0.3363], ["Ga", 0.3333, 0.1667, 0.3363], ["Ga", 0.5, 0.5, 0.3363], ["Ga", 0.6667, 0.8333, 0.3363], ["Ga", 0.5, 0.0, 0.3363], ["Ga", 0.6667, 0.3333, 0.3363], ["Ga", 0.8333, 0.6667, 0.3363], ["Ga", 0.8333, 0.1667, 0.3363], ["N", 0.1667, 0.6667, 0.3241], ["N", 0.3333, 1.0, 0.3241], ["N", 0.1667, 0.1667, 0.3241], ["N", 0.3333, 0.5, 0.3241], ["N", 0.5, 0.8333, 0.3241], ["N", 0.5, 0.3333, 0.3241], ["N", 0.6667, 0.6667, 0.3241], ["N", 0.8333, 1.0, 0.3241], ["N", 0.6667, 0.1667, 0.3241], ["N", 0.8333, 0.5, 0.3241], ["N", 0.0, 0.8333, 0.3241], ["N", 1.0, 0.3333, 0.3241], ["H", 0.3333, 1.0, 0.3047], ["H", 0.1667, 0.1667, 0.3047], ["H", 0.3333, 0.5, 0.3047], ["H", 0.5, 0.8333, 0.3047], ["H", 0.6667, 0.6667, 0.3047], ["H", 0.6667, 0.1667, 0.3047], ["H", 0.8333, 0.5, 0.3047], ["H", 0.0, 0.8333, 0.3047], ["H", 1.0, 0.3333, 0.3047], ["Ga", 0.0008, 0.5005, 0.9989], ["Ga", 0.1654, 0.8309, 0.0017], ["Ga", 0.002, 0.998, 0.9986], ["Ga", 0.1666, 0.3329, 0.9988], ["Ga", 0.3353, 0.6655, 0.0014], ["Ga", 0.3343, 0.1679, 0.9997], ["Ga", 0.4986, 0.5007, 0.998], ["Ga", 0.6676, 0.8334, 0.0009], ["Ga", 0.4966, 0.9977, 0.9994], ["Ga", 0.6657, 0.334, 0.9969], ["Ga", 0.8313, 0.6637, 0.0006], ["Ga", 0.8356, 0.1685, 0.0009], ["N", 0.1676, 0.6655, 0.0126], ["N", 0.3333, 0.0, 0.0121], ["N", 0.1665, 0.1663, 0.0116], ["N", 0.3336, 0.4975, 0.012], ["N", 0.5019, 0.8349, 0.0125], ["N", 0.5011, 0.3359, 0.0109], ["N", 0.6641, 0.6651, 0.012], ["N", 0.8364, 0.0002, 0.0118], ["N", 0.6645, 0.1658, 0.011], ["N", 0.8317, 0.4972, 0.0118], ["N", 0.9986, 0.8316, 0.0123], ["N", 0.0018, 0.3346, 0.0119], ["Ga", 0.1662, 0.6659, 0.0495], ["Ga", 0.3339, 0.0005, 0.0494], ["Ga", 0.1666, 0.1668, 0.0488], ["Ga", 0.3335, 0.4989, 0.0491], ["Ga", 0.5004, 0.834, 0.0496], ["Ga", 0.5008, 0.3343, 0.0485], ["Ga", 0.6658, 0.6658, 0.0492], ["Ga", 0.8344, 0.0002, 0.0492], ["Ga", 0.666, 0.1671, 0.0487], ["Ga", 0.8328, 0.4989, 0.0488], ["Ga", 0.9995, 0.8334, 0.0494], ["Ga", 0.0009, 0.3342, 0.0491], ["N", 0.0, 0.5, 0.0616], ["N", 0.1667, 0.8333, 0.0616], ["N", 0.0, 0.0, 0.0616], ["N", 0.1667, 0.3333, 0.0616], ["N", 0.3333, 0.6667, 0.0616], ["N", 0.3333, 0.1667, 0.0616], ["N", 0.5, 0.5, 0.0616], ["N", 0.6667, 0.8333, 0.0616], ["N", 0.5, 0.0, 0.0616], ["N", 0.6667, 0.3333, 0.0616], ["N", 0.8333, 0.6667, 0.0616], ["N", 0.8333, 0.1667, 0.0616], ["Ga", 0.0, 0.5, 0.0989], ["Ga", 0.1667, 0.8333, 0.0989], ["Ga", 0.0, 0.0, 0.0989], ["Ga", 0.1667, 0.3333, 0.0989], ["Ga", 0.3333, 0.6667, 0.0989], ["Ga", 0.3333, 0.1667, 0.0989], ["Ga", 0.5, 0.5, 0.0989], ["Ga", 0.6667, 0.8333, 0.0989], ["Ga", 0.5, 0.0, 0.0989], ["Ga", 0.6667, 0.3333, 0.0989], ["Ga", 0.8333, 0.6667, 0.0989], ["Ga", 0.8333, 0.1667, 0.0989], ["N", 0.1667, 0.6667, 0.1111], ["N", 0.3333, 1.0, 0.1111], ["N", 0.1667, 0.1667, 0.1111], ["N", 0.3333, 0.5, 0.1111], ["N", 0.5, 0.8333, 0.1111], ["N", 0.5, 0.3333, 0.1111], ["N", 0.6667, 0.6667, 0.1111], ["N", 0.8333, 1.0, 0.1111], ["N", 0.6667, 0.1667, 0.1111], ["N", 0.8333, 0.5, 0.1111], ["N", 0.0, 0.8333, 0.1111], ["N", 1.0, 0.3333, 0.1111], ["Ga", 0.1667, 0.6667, 0.1483], ["Ga", 0.3333, 1.0, 0.1483], ["Ga", 0.1667, 0.1667, 0.1483], ["Ga", 0.3333, 0.5, 0.1483], ["Ga", 0.5, 0.8333, 0.1483], ["Ga", 0.5, 0.3333, 0.1483], ["Ga", 0.6667, 0.6667, 0.1483], ["Ga", 0.8333, 1.0, 0.1483], ["Ga", 0.6667, 0.1667, 0.1483], ["Ga", 0.8333, 0.5, 0.1483], ["Ga", 0.0, 0.8333, 0.1483], ["Ga", 1.0, 0.3333, 0.1483], ["N", 0.0, 0.5, 0.1605], ["N", 0.1667, 0.8333, 0.1605], ["N", 0.0, 0.0, 0.1605], ["N", 0.1667, 0.3333, 0.1605], ["N", 0.3333, 0.6667, 0.1605], ["N", 0.3333, 0.1667, 0.1605], ["N", 0.5, 0.5, 0.1605], ["N", 0.6667, 0.8333, 0.1605], ["N", 0.5, 0.0, 0.1605], ["N", 0.6667, 0.3333, 0.1605], ["N", 0.8333, 0.6667, 0.1605], ["N", 0.8333, 0.1667, 0.1605], ["Ga", 0.0, 0.5, 0.1977], ["Ga", 0.1667, 0.8333, 0.1977], ["Ga", 0.0, 0.0, 0.1977], ["Ga", 0.1667, 0.3333, 0.1977], ["Ga", 0.3333, 0.6667, 0.1977], ["Ga", 0.3333, 0.1667, 0.1977], ["Ga", 0.5, 0.5, 0.1977], ["Ga", 0.6667, 0.8333, 0.1977], ["Ga", 0.5, 0.0, 0.1977], ["Ga", 0.6667, 0.3333, 0.1977], ["Ga", 0.8333, 0.6667, 0.1977], ["Ga", 0.8333, 0.1667, 0.1977], ["N", 0.1667, 0.6667, 0.2099], ["N", 0.3333, 1.0, 0.2099], ["N", 0.1667, 0.1667, 0.2099], ["N", 0.3333, 0.5, 0.2099], ["N", 0.5, 0.8333, 0.2099], ["N", 0.5, 0.3333, 0.2099], ["N", 0.6667, 0.6667, 0.2099], ["N", 0.8333, 1.0, 0.2099], ["N", 0.6667, 0.1667, 0.2099], ["N", 0.8333, 0.5, 0.2099], ["N", 0.0, 0.8333, 0.2099], ["N", 1.0, 0.3333, 0.2099], ["H", 0.3333, 1.0, 0.2293], ["H", 0.1667, 0.1667, 0.2293], ["H", 0.3333, 0.5, 0.2293], ["H", 0.5, 0.8333, 0.2293], ["H", 0.6667, 0.6667, 0.2293], ["H", 0.6667, 0.1667, 0.2293], ["H", 0.8333, 0.5, 0.2293], ["H", 0.0, 0.8333, 0.2293], ["H", 1.0, 0.3333, 0.2293], ["O", 0.1717, 0.8308, 0.5706], ["Sc", 0.4967, 0.8356, 0.5926], ["O", 0.4035, 0.8245, 0.8144], ["O", 0.8343, 0.1633, 0.9653], ["O", 0.7143, 0.0533, 0.8044], ["O", 0.1484, 0.5912, 0.8657], ["Sc", 0.2216, 0.2834, 0.8939], ["O", 0.677, 0.3328, 0.5698], ["O", 0.1615, 0.0053, 0.6198], ["O", 0.4857, 0.1505, 0.6131], ["O", 0.7292, 0.9107, 0.7538], ["O", 0.8931, 0.8747, 0.8547], ["O", 0.9599, 0.9868, 0.8002], ["Ca", 0.0056, 0.1596, 0.9399], ["Sc", 0.8382, 0.0045, 0.8282], ["Ca", 0.3159, 0.7888, 0.8855], ["O", 0.6623, 0.8241, 0.8312], ["O", 0.4997, 0.0007, 0.5706], ["Ca", 0.179, 0.3482, 0.6435], ["O", 0.9954, 0.6356, 0.6157], ["O", 0.1711, 0.3404, 0.9635], ["Sc", 0.3072, 0.5013, 0.9436], ["O", 0.8673, 0.18, 0.7236], ["O", 0.675, 0.8393, 0.9649], ["Ca", 0.8327, 0.0049, 0.5899], ["Ca", 0.5149, 0.3153, 0.8578], ["Ca", 0.5011, 0.337, 0.592], ["Sc", 0.0802, 0.5004, 0.8981], ["Sc", 0.1688, 0.6669, 0.5925], ["O", 0.8307, 0.0035, 0.6723], ["O", 0.5276, 0.6963, 0.6139], ["Ca", 0.8438, 0.6465, 0.883], ["Ca", 0.9738, 0.772, 0.7122], ["O", 0.9778, 0.7228, 0.8194], ["Ca", 0.666, 0.8484, 0.6427], ["O", 0.6608, 0.0062, 0.6158], ["O", 0.9559, 0.9646, 0.7189], ["Sc", 0.793, 0.9798, 0.718], ["O", 0.8407, 0.8544, 0.621], ["Ca", 0.9983, 0.8266, 0.5954], ["O", 0.2626, 0.9091, 0.9183], ["Ca", 0.9816, 0.6645, 0.943], ["O", 0.8106, 0.1179, 0.854], ["Ca", 0.8096, 0.1905, 0.6482], ["O", 0.2475, 0.6362, 0.92], ["O", 0.3341, 0.6778, 0.5702], ["Sc", 0.5524, 0.9649, 0.836], ["Ca", 0.58, 0.8093, 0.7921], ["O", 0.486, 0.9685, 0.9632], ["Ca", 0.343, 0.1639, 0.643], ["O", 0.7415, 0.0511, 0.9158], ["Ca", 0.8807, 0.3807, 0.6992], ["Sc", 0.6587, 0.1676, 0.5936], ["O", 0.1769, 0.1121, 0.9145], ["Ca", 0.0876, 0.5878, 0.6503], ["O", 0.1691, 0.5123, 0.6178], ["O", 0.8118, 0.3335, 0.615], ["O", 0.5823, 0.1661, 0.8432], ["O", 0.9967, 0.5068, 0.9644], ["Ca", 0.0998, 0.9615, 0.8357], ["Sc", 0.8333, 0.5007, 0.5905], ["O", 0.4976, 0.5163, 0.9616], ["O", 0.3339, 0.3276, 0.6193], ["Sc", 0.6663, 0.6666, 0.5918], ["Ca", 0.8348, 0.3406, 0.9423], ["O", 0.9482, 0.6053, 0.6824], ["Ca", 0.1696, 0.1682, 0.5899], ["O", 0.8196, 0.666, 0.9656], ["O", 0.6595, 0.3307, 0.962], ["O", 0.1688, 0.341, 0.5691], ["O", 0.0025, 0.5151, 0.5694], ["Sc", 0.3122, 0.8038, 0.947], ["Ca", 0.8161, 0.1692, 0.7679], ["O", 0.0341, 0.3656, 0.6725], ["O", 0.3723, 0.4228, 0.9143], ["Sc", 0.6803, 0.684, 0.9467], ["O", 0.2711, 0.1955, 0.8644], ["Ca", 0.0386, 0.1827, 0.6953], ["O", 0.5148, 0.5174, 0.5695], ["O", 0.0709, 0.3203, 0.9066], ["O", 0.7203, 0.2945, 0.6712], ["O", 0.9976, 0.1662, 0.6214], ["Sc", 0.8723, 0.8563, 0.7696], ["Ca", 0.3408, 0.5066, 0.5939], ["Sc", 0.6705, 0.001, 0.95], ["O", 0.1584, 0.1521, 0.6654], ["O", 0.7465, 0.725, 0.9111], ["Ca", 0.788, 0.2684, 0.8248], ["O", 0.9114, 0.5141, 0.9084], ["Ca", 0.7724, 0.4762, 0.6478], ["O", 0.9976, 0.9914, 0.569], ["Sc", 0.0024, 0.0174, 0.6417], ["Sc", 0.2923, 0.0554, 0.889], ["O", 0.8161, 0.1708, 0.5696], ["Sc", 0.7813, 0.7112, 0.8288], ["Ca", 0.8747, 0.5811, 0.7844], ["O", 0.8508, 0.3654, 0.7859], ["O", 0.2324, 0.9057, 0.861], ["O", 0.9366, 0.7346, 0.7523], ["Ca", 0.4848, 0.3175, 0.9373], ["O", 0.5333, 0.9099, 0.873], ["O", 0.3347, 0.1502, 0.569], ["Ca", 0.9973, 0.3378, 0.5922], ["O", 0.6989, 0.5402, 0.8504], ["O", 0.6552, 0.8253, 0.5698], ["Ca", 0.1817, 0.7236, 0.8316], ["O", 0.0228, 0.9981, 0.9635], ["Sc", 0.3327, 0.9946, 0.5922], ["Ca", 0.6559, 0.135, 0.8844], ["O", 0.4924, 0.2022, 0.8964], ["O", 0.3433, 0.6663, 0.9665], ["O", 0.169, 0.8298, 0.9658], ["O", 0.3289, 0.8295, 0.6111], ["O", 0.3365, 0.1592, 0.9646], ["O", 0.6868, 0.5211, 0.6125], ["Ca", 0.7305, 0.8922, 0.8834], ["O", 0.8259, 0.6615, 0.5699], ["Sc", 0.1886, 0.0079, 0.9464], ["O", 0.7323, 0.6956, 0.7904]]}, "definitions": "The barrier for holes is the channel's valence edge less the insulator's, and that for electrons is the insulator's conduction edge less the channel's. By our own rule, the glass's valence edge passes over one filled level for every 20 anions, which in oxides usually puts it 0.2 to 0.7 eV under the highest, and with nitrogen can put it further. Its conduction edge passes over up to as many empty levels that are spread over fewer than ten atoms.", "run_times": ["r²SCAN and HSE06 on the channel's crystal (4 atoms): 11 s on 16 vCPUs (Intel Xeon).", "melt, quench and vibrations of the glass with PET-MAD, 6 runs (110 atoms): 2,380 to 2,466 s each on 4 vCPUs (AMD EPYC).", "r²SCAN relaxation of the glass in the DFT code, 6 runs (110 atoms): 155 to 842 s each on 16 vCPUs (Intel Xeon).", "levels of the glass in the DFT code, once with HSE06 and twice with dielectric-dependent PBE0, 6 runs (110 atoms): 459 to 2,198 s each on 16 vCPUs (Intel Xeon).", "melt and quench of the insulator on the channel with PET-MAD, 10 runs (287 atoms): 1,112 to 1,714 s each on 16 vCPUs (AMD EPYC, Intel Xeon).", "r²SCAN relaxation of the stack in the DFT code, 10 runs (377 atoms): 511 to 2,278 s each on 16 vCPUs (Intel Xeon)."]}